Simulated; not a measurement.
{"formula": "RbLiRuCl6", "space_group": "P312", "property": "band gap", "method": {"name": "HSE06, without phonons or spin–orbit coupling", "program": "dft", "known_error": "In our one test on a magnet of a 4d or 5d metal HSE06's gap was about 2 eV wider than the measured one, and in 44 magnetic insulators of 3d metals it missed by 0.7 eV on average."}, "notes": ["The least direct gap is taken within one spin.", "HSE06's band edges were sought on its k-mesh, at points where the ground state's bands lie at or near their edges, and where its own levels pointed to a narrower gap. So a place that symmetry doesn't fix is usually taken from those bands, and is only rough.", "Coordinates of k are in the reciprocal axes of the conventional cell.", "The remaining notes are on the crystal's structure and ground state.", "r²SCAN+rVV10 can choose the wrong magnetic order, or give one to a crystal that really has none."], "caution": "The crystal's structure or ground state is in some doubt; see the notes after the results.", "structure": {"cell": {"a": 6.294, "c": 7.239}, "sites": [["Rb", "1a", 0, 0, 0], ["Li", "1d", "1/3", "2/3", 0.5], ["Ru", "1f", "2/3", "1/3", 0.5], ["Cl", "6l", 0.3763, 0.0202, 0.6871]], "relaxed_in": "r²SCAN+rVV10", "starting_structure": "a calculated one from the Alexandria database"}, "values": {"band_gap_eV": 1.73, "gap_type": "indirect", "valence_top_at": "near k = (0.33, 0.33, 0.45)", "conduction_bottom_at": "M", "least_direct_gap_eV": 1.77, "least_direct_gap_at": "near k = (0.33, 0.33, 0.4)"}, "ground_state": {"method": "r²SCAN+rVV10", "program": "dft", "energy_above_hull_meV_per_atom": 63, "band_gap_eV": 0.37, "magnetic_order": "ferromagnetic", "kind_of_order_is_decided_in_this_method": false}, "notes_on_the_results": {"notes": ["Both edges belong to the minority spin.", "The remaining notes are on the crystal's structure and ground state.", "The magnetic order is undecided, since the lowest states are too close to rank with confidence.", "The ground state leaves out spin–orbit coupling, which is strong on Ru, and can change or remove the moments, and with them the order and any gap."]}, "run_times": {"this_property": ["HSE06 single point with band energies (9 atoms, 48 k-points, bands at 6 k-points, spin-polarised): 77 s on 16 vCPUs (AMD EPYC)."]}}